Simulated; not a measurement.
{"formula": "RbK2LiPb4", "space_group": "Cmcm", "property": "refractive index and optical absorption", "method": {"name": "r²SCAN by independent particles, moved to HSE06's gap, without excitons, local fields, phonons or spin–orbit coupling", "program": "dft", "known_error": "In our tests on 54 crystals with direct gaps over 1.2 eV, it missed the refractive index measured below the gap by 3% on average, while Abbe numbers were about a quarter too high, and absorption near the edge was often only half the measured."}, "notes": ["If p, d or f levels of Pb form a band edge, spin–orbit coupling mixes them, which can brighten a weak or forbidden transition, though not one that parity forbids, and can shrink the spread between polarisations.", "Coordinates of k are in the reciprocal axes of the conventional cell.", "The remaining notes are on the crystal's structure and ground state.", "Without spin–orbit coupling, the gap in r²SCAN of a compound of Pb, Bi or Po can be far wider than the real one, as it is in PbTe and Bi₂Te₃."], "caution": "Some of these results are doubtful; see the notes after them.", "values": {"refractive_index_at_long_wavelengths": 3.99, "electronic_permittivity": 16.0, "refractive_index_at_589_nm": 4.04, "refractive_index_at_589_nm_by_polarisation": {"along a": 3.49, "along b": 4.78, "along c": 3.88}, "birefringence_at_long_wavelengths": 0.966, "birefringence_at_589_nm": 1.292, "abbe_number": null, "onset_of_direct_absorption_at_1_per_μm_eV": 0.73, "onset_above_band_gap_eV": 0.35, "onset_of_direct_absorption_at_10_per_μm_eV": 1.14, "direct_absorption_at_589_nm_per_μm": 49, "efficiency_of_an_ideal_solar_cell_0.5_μm_thick_by_direct_absorption_percent": 7.6}, "structure": {"cell": {"a": 7.062, "b": 16.041, "c": 10.547}, "sites": [["Rb", "4c", 0, 0.2217, 0.25], ["K", "8f", 0, 0.3873, 0.5402], ["Li", "4a", 0, 0, 0], ["Pb", "8f", 0, 0.1701, 0.6056], ["Pb", "8g", 0.2263, 0.9663, 0.25]], "relaxed_in": "r²SCAN", "starting_structure": "a calculated one, made by putting other elements into a structure from the Materials Project or the Crystallography Open Database and relaxing it with the learned potential PET-OMat"}, "ground_state": {"method": "r²SCAN", "program": "dft", "energy_above_hull_meV_per_atom": 0, "magnetic_order": "none"}, "notes_on_the_results": {"notes": ["Every transition is moved up by 0.04 eV, which makes the least direct gap 0.72 eV, as in HSE06. The band gap in HSE06 is 0.38 eV, and without phonons nothing is absorbed between the two.", "The transition across r²SCAN's least direct gap, at the zone-boundary point k = (0.5, 0.5, 0), is weak: its Kane energy 2|p|²/m is 0.48 eV, as a mean over polarisations (1.2 along a, 0.26 along b and 0.00 along c). The first transition at that point whose mean Kane energy is 1 eV or more lies 0.09 eV higher.", "Some polarisation reaches 1 per μm at 0.72 eV, and at 1.00 eV all of them do, a spread of 0.28 eV. By axis, it is first reached at 0.72 eV along a, 1.00 eV along b and 0.83 eV along c.", "Up to 8 eV, the mean ε₂, smoothed by 0.1 eV, has peaks of 20 at 1.4 eV and 19 at 2.2 eV.", "Light of 589 nm lies above the direct gap, so the index there is the real part of a complex one, which we haven't tested and which can change fast with the wavelength. The mean index doesn't rise from 656 nm to 486, where it is 3.84 and 2.92, so it has no Abbe number.", "Sunlight (AM1.5G) offers 67.1 mA/cm² above the band gap of 0.38 eV, of which a film 500 nm thick on a mirror, with no reflection at its front, absorbs 58.5 by direct transitions. With only the radiative loss of a perfect absorber with that gap, a film's efficiency would be 7.6%.", "Spin–orbit coupling, which is left out, narrows the least direct gap by 0.07 eV, and may move the onsets by as much.", "The onsets share the error of HSE06's gap. In our tests on 27 semiconductors to which it gave under 1 eV, HSE06 missed the measured gap by 0.2 eV on average."]}, "run_times": {"this_property": ["HSE06 single point with band energies, 2 runs (16 atoms, 36 k-points): 51 s (bands at 1 k-point) and 62 s (bands at 4 k-points) on 32 vCPUs (Intel Xeon).", "r²SCAN single point with independent-particle optics (16 atoms, 72 k-points, 36-point k-mesh for the optics, 187 bands, k·p interpolation between the k-points): 3.4 min on 4 vCPUs (Intel Xeon).", "r²SCAN single point with independent-particle optics (16 atoms, 72 k-points, 1 k-point for the optics, 28 empty bands): 68 s on 4 vCPUs (Intel Xeon).", "Together these used 78 vCPU-minutes."]}}